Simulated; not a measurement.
{"formula": "Th2Te3O11", "space_group": "P2_1/c", "property": "electric field gradients and quadrupole couplings", "method": {"name": "r²SCAN", "program": "dft", "known_error": "In our tests on 74 crystals, 83 quadrupole couplings of various elements lay typically 10% from the measured ones, and within 25% four times in five, though small ones can be far off."}, "notes": ["The gradients are for atoms at rest. Vzz is the tensor's principal value of largest size. A coupling is the size of eQVzz/h, for the isotope's tabulated quadrupole moment Q (Stone, IAEA, INDC(NDS)-0833, 2021). A site's number counts its element's sites in the structure's order.", "Spin–orbit coupling is left out, which can move the gradients at and beside Th and Te. In our tests it moved some heavy elements' by next to nothing, and Bi's in Bi₂Se₃ by over half.", "We haven't compared a gradient at Th1 and Th2 with measurement, so the known error doesn't cover it.", "The remaining notes are on the crystal's structure and ground state.", "The gap in r²SCAN is typically 20 to 30% too narrow, by our tests."], "caution": "Some of these results are doubtful; see the notes after them.", "values": {"sites": {"Th1": {"Vzz_1e21_V_per_m2": 29.6, "asymmetry": 0.34, "isotope": "229Th", "quadrupole_coupling_size_MHz": 2224, "highest_NQR_line_MHz": 653}, "Th2": {"Vzz_1e21_V_per_m2": -24.9, "asymmetry": 0.94, "isotope": "229Th", "quadrupole_coupling_size_MHz": 1871, "highest_NQR_line_MHz": 500}, "Te1": {"Vzz_1e21_V_per_m2": -49.6, "asymmetry": 0.09}, "Te2": {"Vzz_1e21_V_per_m2": -13.5, "asymmetry": 0.51}, "Te3": {"Vzz_1e21_V_per_m2": -52.7, "asymmetry": 0.3}, "O1": {"Vzz_1e21_V_per_m2": 10.7, "asymmetry": 0.29, "Vzz_axis": "towards a neighbouring Te", "isotope": "17O", "quadrupole_coupling_size_MHz": 6.62, "highest_NQR_line_MHz": 1.95}, "O2": {"Vzz_1e21_V_per_m2": 10.8, "asymmetry": 0.3, "Vzz_axis": "towards a neighbouring Te", "isotope": "17O", "quadrupole_coupling_size_MHz": 6.68, "highest_NQR_line_MHz": 1.97}, "O3": {"Vzz_1e21_V_per_m2": 10.8, "asymmetry": 0.11, "Vzz_axis": "towards a neighbouring Te", "isotope": "17O", "quadrupole_coupling_size_MHz": 6.69, "highest_NQR_line_MHz": 2.0}, "O4": {"Vzz_1e21_V_per_m2": 11.1, "asymmetry": 0.47, "Vzz_axis": "towards a neighbouring Te", "isotope": "17O", "quadrupole_coupling_size_MHz": 6.88, "highest_NQR_line_MHz": 1.99}, "O5": {"Vzz_1e21_V_per_m2": 7.41, "asymmetry": 0.24, "Vzz_axis": "towards a neighbouring Te", "isotope": "17O", "quadrupole_coupling_size_MHz": 4.59, "highest_NQR_line_MHz": 1.36}, "O6": {"Vzz_1e21_V_per_m2": 12.2, "asymmetry": 0.06, "Vzz_axis": "towards a neighbouring Te", "isotope": "17O", "quadrupole_coupling_size_MHz": 7.57, "highest_NQR_line_MHz": 2.27}, "O7": {"Vzz_1e21_V_per_m2": 12.4, "asymmetry": 0.08, "Vzz_axis": "towards a neighbouring Te", "isotope": "17O", "quadrupole_coupling_size_MHz": 7.65, "highest_NQR_line_MHz": 2.29}, "O8": {"Vzz_1e21_V_per_m2": 10.6, "asymmetry": 0.92, "Vzz_axis": "at 26° to its shortest bond (to Te)", "isotope": "17O", "quadrupole_coupling_size_MHz": 6.54, "highest_NQR_line_MHz": 1.75}, "O9": {"Vzz_1e21_V_per_m2": 11.2, "asymmetry": 0.08, "Vzz_axis": "towards a neighbouring Te", "isotope": "17O", "quadrupole_coupling_size_MHz": 6.94, "highest_NQR_line_MHz": 2.08}, "O10": {"Vzz_1e21_V_per_m2": 10.8, "asymmetry": 0.24, "Vzz_axis": "towards a neighbouring Te", "isotope": "17O", "quadrupole_coupling_size_MHz": 6.66, "highest_NQR_line_MHz": 1.98}, "O11": {"Vzz_1e21_V_per_m2": 10.7, "asymmetry": 0.32, "Vzz_axis": "towards a neighbouring Te", "isotope": "17O", "quadrupole_coupling_size_MHz": 6.62, "highest_NQR_line_MHz": 1.95}}}, "structure": {"cell": {"a": 12.472, "b": 5.316, "c": 17.463, "beta": 130.69}, "sites": [["Th", "4e", 0.1489, 0.2285, 0.1013], ["Th", "4e", 0.3447, 0.2112, 0.3964], ["Te", "4e", 0.0553, 0.7058, 0.1918], ["Te", "4e", 0.248, 0.7437, 0.9965], ["Te", "4e", 0.4669, 0.6389, 0.3129], ["O", "4e", 0.0215, 0.6293, 0.072], ["O", "4e", 0.0827, 0.6014, 0.4672], ["O", "4e", 0.1456, 0.1115, 0.7363], ["O", "4e", 0.154, 0.5201, 0.8843], ["O", "4e", 0.2227, 0.594, 0.7393], ["O", "4e", 0.2419, 0.4969, 0.4217], ["O", "4e", 0.2705, 0.5172, 0.0886], ["O", "4e", 0.3464, 0.5068, 0.6143], ["O", "4e", 0.3818, 0.1809, 0.768], ["O", "4e", 0.4199, 0.6017, 0.0318], ["O", "4e", 0.4655, 0.6214, 0.4189]], "relaxed_in": "r²SCAN", "starting_structure": "a measured one from the Crystallography Open Database"}, "ground_state": {"method": "r²SCAN", "program": "dft", "energy_above_hull_meV_per_atom": 1, "magnetic_order": "none"}, "notes_on_the_results": {"notes": ["By Löwdin's projections, O6's p orbital along the axis of Vzz holds 1.45 electrons, and the two across it 1.78 each on average; O7's p orbital along the axis of Vzz holds 1.45 electrons, and the two across it 1.78 each on average; O9's p orbital along the axis of Vzz holds 1.46 electrons, and the two across it 1.76 each on average. These counts move charge from anions to cations, so they compare only between sites with like neighbours, and to about 0.03 electron. In our tests such counts followed large changes of a gradient, but not always those of about 10%.", "Where the asymmetry is near 1, Vzz's sign and axis say little."]}, "run_times": {"this_property": ["r²SCAN single point with electric field gradients (64 atoms, 48 k-points): 86 s on 16 vCPUs (Intel Xeon).", "r²SCAN single point (64 atoms, 48 k-points): 63 s on 16 vCPUs (AMD EPYC).", "Together these used 40 vCPU-minutes."]}}